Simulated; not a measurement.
{"formula": "KInP2S7", "space_group": "C2", "property": "core-level binding energy in X-ray photoemission", "of": {"line": "In 3d5/2"}, "method": {"name": "HSE06 without the valence electrons' spin–orbit coupling, with a core electron taken out of one atom in a supercell of 33 atoms, and the valence electrons relaxed (ΔSCF)", "program": "dft", "known_error": "In our tests without moments, this calculation in HSE06 put 15 measured lines of elements past Ti too low by 0.4 to 2.8 eV, so only differences between one element's crystals should be set against measurements."}, "notes": ["The hole leaves the supercell charged. The DFT code adds 0.49 eV for its periodic images, with the electrons' permittivity of 3.8 to 5.0 that it gives in r²SCAN.", "Counted from the valence band's top, an energy tells as much of that top as of the atom's charge, and a spectrum that is counted from the Fermi level would lie higher.", "The energies are the calculation's own, with no measured line to set their scale. In the supercell, the DFT code's search for a lower state of the electrons was off. Satellites, vibrations and surfaces are left out.", "The remaining notes are on the crystal's structure and ground state.", "The gap in r²SCAN is typically 20 to 30% too narrow, by our tests."], "values": {"binding_energy_from_the_valence_band_top_eV": 440.9, "counted_from": "the valence band's top"}, "structure": {"cell": {"a": 8.796, "b": 10.097, "c": 6.415, "beta": 98.08}, "sites": [["K", "2a", 0, 0, 0], ["In", "2b", 0, 0.5846, 0.5], ["P", "4c", 0.2003, 0.2471, 0.586], ["S", "2b", 0, 0.1257, 0.5], ["S", "4c", 0.1493, 0.4095, 0.748], ["S", "4c", 0.1726, 0.6248, 0.2072], ["S", "4c", 0.197, 0.772, 0.6721]], "relaxed_in": "r²SCAN", "starting_structure": "a measured one from the Crystallography Open Database"}, "ground_state": {"method": "r²SCAN", "program": "dft", "energy_above_hull_meV_per_atom": 0, "magnetic_order": "none"}, "notes_on_the_results": {"notes": ["The same calculation in plain r²SCAN gives 443.67 eV. Part of that difference is the core's own, and alike in all of the element's crystals."]}, "run_times": {"this_property": ["HSE06 single point (11 atoms, 18 k-points): 11 s on 16 vCPUs (AMD EPYC).", "r²SCAN DFPT permittivity and Born charges with their ground state (11 atoms, 75 k-points, further k-points of its own for the field's response): 19 s on 16 vCPUs (AMD EPYC).", "pydefect, image-charge correction: 2 s on 4 vCPUs (AMD EPYC).", "HSE06 ΔSCF core-level binding energy from a ground state and a spin-polarised core-hole run (33 atoms, 6 k-points): 13 min on 16 vCPUs (AMD EPYC).", "r²SCAN single point (11 atoms, 18 k-points): 6 s on 4 vCPUs (AMD EPYC).", "r²SCAN ΔSCF core-level binding energy from a ground state and a spin-polarised core-hole run (33 atoms, 6 k-points): 27 s on 16 vCPUs (AMD EPYC).", "Together these used 3.8 vCPU-hours."]}}